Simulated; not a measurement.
{"formula": "Ti11Zn9Ga4", "space_group": "Cmmm", "property": "magnetic ground state among collinear orders", "method": {"name": "r²SCAN", "program": "dft", "known_error": "On metals with no moment on V to Ni or in an f shell in our tests, it told rightly whether a magnet has a net moment or is an antiferromagnet in 4 of 7, gave moments to 7 of 18 that have no magnetic order, and made weak magnets' moments several times too large. Its competing phases and elements may have used any of our builds. Put on one zero, their energies agreed within 0.13 meV per atom in nine of ten, but about one magnetic run in fifty ended in another state."}, "notes": ["The moments are spins alone, and a site's is that within a sphere whose radius is about 0.4 of its atom's shortest bond.", "A label such as Ti1 counts that element's sites, in the structure's order.", "The polarisation is averaged over about 0.1 eV.", "r²SCAN can give a metal moments that are too large, or that the real one lacks, and can choose the wrong order."], "caution": "Some of these results are doubtful; see the notes after them.", "values": {"magnetic_order": "ferrimagnetic", "kind_of_order_is_decided_in_this_method": false, "net_moment_μB_per_formula_unit": 0.71, "magnetisation_T": 0.022, "site_moments_μB": {"Ti1": 0.8, "Ti2": -0.77, "Ti3": 0.71, "Ti4": [0.78, -0.74], "Ti5": [0.67, -0.74, -0.78]}, "spin_polarisation_at_fermi_level_percent": 5, "list_of_orders": [{"order": "spins opposed in none of the Ti5–Ti5 pairs at 2.73 Å, none of the Ti2–Ti5 pairs at 2.79 Å, none of the Ti3–Ti4 pairs at 2.85 Å, all of the Ti1–Ti2 pairs at 3.82 Å and all of the Ti3–Ti5 pairs at 3.89 Å", "energy_meV_per_magnetic_atom": -4.0}, {"order": "spins opposed in none of the Ti5–Ti5 pairs at 2.73 Å, half of the Ti2–Ti5 pairs at 2.79 Å, none of the Ti3–Ti4 pairs at 2.85 Å, all of the Ti1–Ti2 pairs at 3.82 Å and all of the Ti3–Ti5 pairs at 3.89 Å", "energy_meV_per_magnetic_atom": -3.9}, {"order": "spins opposed in none of the Ti5–Ti5 pairs at 2.73 Å, half of the Ti2–Ti5 pairs at 2.79 Å, none of the Ti3–Ti4 pairs at 2.85 Å, all of the Ti1–Ti2 pairs at 3.82 Å and half of the Ti3–Ti5 pairs at 3.89 Å", "energy_meV_per_magnetic_atom": -3.6}, {"order": "the ground state's order (spins opposed in none of the Ti5–Ti5 pairs at 2.73 Å, half of the Ti2–Ti5 pairs at 2.79 Å, half of the Ti3–Ti4 pairs at 2.85 Å, all of the Ti1–Ti2 pairs at 3.82 Å and half of the Ti3–Ti5 pairs at 3.89 Å)", "energy_meV_per_magnetic_atom": -3.2}, {"order": "parallel spins", "energy_meV_per_magnetic_atom": 0}, {"order": "spins opposed in all of the Ti5–Ti5 pairs at 2.73 Å, none of the Ti2–Ti5 pairs at 2.79 Å, none of the Ti3–Ti4 pairs at 2.85 Å, all of the Ti1–Ti2 pairs at 3.82 Å and all of the Ti3–Ti5 pairs at 3.89 Å", "energy_meV_per_magnetic_atom": 4.6}]}, "structure": {"cell": {"a": 15.928, "b": 16.545, "c": 2.816}, "sites": [["Ti", "2a", 0, 0, 0], ["Ti", "4g", 0.2397, 0, 0], ["Ti", "4i", 0, 0.1733, 0], ["Ti", "4i", 0, 0.3468, 0], ["Ti", "8p", 0.2445, 0.1678, 0], ["Zn", "2c", 0.5, 0, 0.5], ["Zn", "8q", 0.1201, 0.0862, 0.5], ["Zn", "8q", 0.1235, 0.2552, 0.5], ["Ga", "8q", 0.1345, 0.4167, 0.5]], "relaxed_in": "r²SCAN", "starting_structure": "a calculated one from the Alexandria database"}, "ground_state": {"method": "r²SCAN", "program": "dft", "energy_above_hull_meV_per_atom": 64}, "notes_on_the_results": {"notes": ["By their coarse meshes of k-points, the list's energies can be several meV off.", "The magnetic order is undecided, since the lowest states are too close to rank with confidence. One of them has a net moment of 2.9 μB per formula unit, and the values are for another. Spins are parallel out to 2.73 Å, and opposed in half of the Ti2–Ti5 pairs at 2.78 Å and in none of the Ti1–Ti1 pairs at 2.82 Å.", "This is the lowest state found from 89 collinear starts. The list's distances and energies, per Ti, are from rougher runs with fewer k-points, on the structure relaxed from parallel spins. With the two compared states relaxed and with the full k-points, this state lies 4.6 meV per Ti below the state that parallel spins led to. The order that is lowest in the list ends 1.1 meV per Ti above this one. The list leaves out further states, from −3.6 up.", "In its magnetic order, a distortion shifts atoms by up to 0.02 Å, which is averaged out in the structure that is given."]}}